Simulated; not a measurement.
{"formula": "Cu3InTe4", "space_group": "P-4m2", "property": "band gap", "method": {"name": "HSE06, without phonons or spin–orbit coupling, but for the values that name the coupling", "program": "dft", "known_error": "In our tests HSE06 closed several narrow gaps, of up to 0.3 eV, and an optical one of 0.75 eV. A zero can also be false where the real crystal has a lower symmetry."}, "notes": ["The calculation keeps the crystal's symmetry, so it could miss a gap that needs orbitals or charges to order, or atoms to pair."], "values": {"band_gap_eV": 0.0, "band_gap_with_spin_orbit_eV": 0.0}, "structure": {"cell": {"a": 4.262, "c": 11.912}, "sites": [["Cu", "1a", 0, 0, 0], ["Cu", "2f", 0.5, 0.5, 0.2309], ["In", "1d", 0, 0, 0.5], ["Te", "2g", 0, 0.5, 0.114], ["Te", "2g", 0, 0.5, 0.6521]], "relaxed_in": "r²SCAN+rVV10", "starting_structure": "a calculated one from the Alexandria database"}, "ground_state": {"method": "r²SCAN+rVV10", "program": "dft", "energy_above_hull_meV_per_atom": 36, "band_gap_eV": 0.0, "band_gap_with_spin_orbit_eV": 0.0, "magnetic_order": "none"}, "notes_on_the_results": {"notes": ["When HSE06 is made self-consistent with spin–orbit coupling, there is still no gap."]}, "run_times": {"this_property": ["HSE06 single point with band energies (8 atoms, 147 k-points, bands at 9 k-points): 2.4 min on 16 vCPUs (AMD EPYC).", "HSE06 single point (8 atoms, 147 k-points): 65 s on 16 vCPUs (AMD EPYC).", "r²SCAN+SOC single point with band energies (8 atoms, 128 k-points, with a search for the band edges over many further k-points): 21 s on 16 vCPUs (AMD EPYC).", "HSE06+SOC single point with band energies (8 atoms, 147 k-points, bands at 2 k-points): 3.0 min on 32 vCPUs (AMD EPYC).", "r²SCAN single point, 2 runs (8 atoms): 6 s (50 k-points) and 27 s (384 k-points) on 4 vCPUs (AMD EPYC).", "r²SCAN single point with band energies (8 atoms, 196 k-points, bands at 121 k-points): 11 s on 16 vCPUs (AMD EPYC).", "Together these used 2.7 vCPU-hours."]}}